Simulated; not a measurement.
{"formula": "GaAl7N8", "space_group": "Cm", "property": "core-level shift in X-ray photoemission", "of": {"line": "Al 2p", "reference": "aluminium, in space group 225"}, "method": {"name": "r²SCAN without spin–orbit coupling, with a core electron taken out of one atom in a supercell of 64 atoms, and the valence electrons relaxed (ΔSCF). Our own script subtracts the reference crystal's result", "program": "VASP 6.6.1, with our DFT code and pydefect 0.10.1 for a charged supercell's images", "known_error": "In our tests on 31 lines of mostly covalent crystals with a gap and no oxygen or halogen, it missed the measured shifts by 0.3 eV on average, usually too high, and by about 0.9 in diamond, AlN and ZnS, while in ionic oxides most shifts were about 1 eV too high."}, "notes": ["The hole leaves the supercell charged. The screening part includes a correction of +0.55 eV for its periodic images, with the electrons' permittivity of 4.3 to 4.5 that our DFT code gives in r²SCAN.", "Counted from the valence band's top, as the known error's measurements of such crystals are too, a shift tells as much of that top as of the atom's charge. Counted from the Fermi level, as most spectra are, the line would lie higher by up to that top's real distance from the conduction band. The top is r²SCAN's, whose error differs between kinds of state, so a small shift between two crystals with unlike tops may be the functional's.", "The sites of Al are numbered as the structure lists them, and a value without a site is the mean over its atoms.", "A positive shift is a higher binding energy than the reference's. The initial-state part is from the level's depth in the ground state, and the screening part is positive where the hole is screened less well than in the reference. Satellites, vibrations and surfaces are left out.", "The level's depth is from the crystal's own cell, and the screening part from two runs of the supercell with the same settings, with the hole and without. There the hole's atom is a species of its own, and the others may have softer PAW files.", "The reference was calculated at its measured structure.", "The remaining notes are on the crystal's structure and ground state.", "The gap in r²SCAN is typically 20 to 30% too narrow, by our tests."], "values": {"binding_energy_from_the_valence_band_top_eV": 71.41, "binding_energy_shift_eV": -1.29, "initial_state_part_eV": -3.13, "screening_part_eV": 1.85, "binding_energy_from_the_valence_band_top_by_site_eV": {"Al1": 71.44, "Al2": 71.41, "Al3": 71.45, "Al4": 71.38, "Al5": 71.42}, "binding_energy_shift_by_site_eV": {"Al1": -1.26, "Al2": -1.29, "Al3": -1.25, "Al4": -1.32, "Al5": -1.28}, "initial_state_part_by_site_eV": {"Al1": -3.11, "Al2": -3.14, "Al3": -3.1, "Al4": -3.17, "Al5": -3.13}, "screening_part_by_site_eV": {"Al1": 1.85, "Al2": 1.85, "Al3": 1.85, "Al4": 1.85, "Al5": 1.85}, "counted_from": "the valence band's top", "reference_counted_from": "the Fermi level"}, "structure": {"cell": {"a": 10.018, "b": 6.231, "c": 7.364, "beta": 132.88}, "sites": [["Ga", "2a", 0, 0, 0], ["Al", "2a", 0.0854, 0, 0.6667], ["Al", "2a", 0.5012, 0, 0.0005], ["Al", "2a", 0.5827, 0, 0.666], ["Al", "4b", 0.2511, 0.2502, 0.5007], ["Al", "4b", 0.3348, 0.2494, 0.1681], ["N", "2a", 0.3109, 0, 0.0007], ["N", "2a", 0.3929, 0, 0.6667], ["N", "2a", 0.8053, 0, 1], ["N", "2a", 0.8928, 0, 0.6602], ["N", "4b", 0.0613, 0.2506, 0.5007], ["N", "4b", 0.1471, 0.2547, 0.1709]], "relaxed_in": "r²SCAN", "starting_structure": "an ordered model of a disordered alloy, made by putting other elements into a structure from the Materials Project or the Crystallography Open Database and relaxing it with the learned potential PET-OMat"}, "ground_state": {"method": "r²SCAN", "program": "our DFT code", "energy_above_hull_meV_per_atom": 3, "magnetic_order": "none"}, "run_times": {"this_property": ["Our DFT code, r²SCAN DFPT permittivity and Born charges with their ground state (16 atoms, 63 k-points, further k-points of its own for the field's response): 10 s on 16 vCPUs (AMD EPYC).", "pydefect, image-charge correction: 2 s on 4 vCPUs (AMD EPYC).", "Its runs, timed or not, include those on its reference."]}}